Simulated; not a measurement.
{"formula": "Sr2Au4Sn3Sb", "space_group": "P-4m2", "property": "electric field gradients and quadrupole couplings", "method": {"name": "r²SCAN", "program": "dft", "known_error": "These runs use's own PAW data, which differ from the ground state's."}, "notes": ["The gradients are for atoms at rest. Vzz is the tensor's principal value of largest size. A coupling is the size of eQVzz/h, for the isotope's tabulated quadrupole moment Q (Stone, IAEA, INDC(NDS)-0833, 2021). A site's number counts its element's sites in the structure's order.", "Spin–orbit coupling is left out, which can move the gradients at and beside Au, Sn and Sb. In our tests it moved some heavy elements' by next to nothing, and Bi's in Bi₂Se₃ by over half."], "caution": "Some of these results are doubtful; see the notes after them.", "structure": {"cell": {"a": 4.763, "c": 11.223}, "sites": [["Sr", "2g", 0, 0.5, 0.2375], ["Au", "1a", 0, 0, 0], ["Au", "1b", 0.5, 0.5, 0], ["Au", "2g", 0, 0.5, 0.6365], ["Sn", "1c", 0.5, 0.5, 0.5], ["Sn", "2g", 0, 0.5, 0.8744], ["Sb", "1d", 0, 0, 0.5]], "relaxed_in": "r²SCAN", "starting_structure": "a calculated one from the Alexandria database"}, "values": {"sites": {"Sr": {"Vzz_1e21_V_per_m2": 1.25, "asymmetry": 0.42, "isotope": "87Sr", "quadrupole_coupling_size_MHz": 9.23, "highest_NQR_line_MHz": 1.52}, "Au1": {"Vzz_1e21_V_per_m2": -8.19, "asymmetry": 0.0, "Vzz_axis": "along c", "isotope": "197Au", "quadrupole_coupling_size_MHz": 108, "highest_NQR_line_MHz": 54.2}, "Au2": {"Vzz_1e21_V_per_m2": -8.34, "asymmetry": 0.0, "Vzz_axis": "along c", "isotope": "197Au", "quadrupole_coupling_size_MHz": 110, "highest_NQR_line_MHz": 55.2}, "Au3": {"Vzz_1e21_V_per_m2": -6.17, "asymmetry": 0.01, "Vzz_axis": "along c (towards a neighbouring Sn)", "isotope": "197Au", "quadrupole_coupling_size_MHz": 81.6, "highest_NQR_line_MHz": 40.8}, "Sn1": {"Vzz_1e21_V_per_m2": -15.7, "asymmetry": 0.0}, "Sn2": {"Vzz_1e21_V_per_m2": -0.89, "asymmetry": 0.46}, "Sb": {"Vzz_1e21_V_per_m2": -12.3, "asymmetry": 0.0, "isotope": "121Sb", "quadrupole_coupling_size_MHz": 162, "highest_NQR_line_MHz": 48.5}}}, "ground_state": {"method": "r²SCAN", "program": "dft", "energy_above_hull_meV_per_atom": 47, "magnetic_order": "none"}, "notes_on_the_results": {"notes": ["By Löwdin's projections in the DFT code, Au1's d orbitals hold 9.66 electrons, and dxy + dx²−y² − (dxz + dyz)/2 − dz² is +0.01, with z along the axis of Vzz; Au2's d orbitals hold 9.66 electrons, and dxy + dx²−y² − (dxz + dyz)/2 − dz² is +0.01, with z along the axis of Vzz; Au3's d orbitals hold 9.63 electrons, and dxy + dx²−y² − (dxz + dyz)/2 − dz² is +0.01, with z along the axis of Vzz. These counts move charge from anions to cations, so they compare only between sites with like neighbours, and to about 0.03 electron. A positive imbalance makes Vzz more positive, but uneven p orbitals, which aren't counted, often outweigh it.", "The gradient at Au1, Au2 and Au3 is less sure than the known error says. Those of linear gold(I) were 11 to 38% too small, and those of square-planar gold(III) up to 1.9 mm/s off, most of all where the measured one is near zero.", "At Sr, Sn1, Sn2 and Sb, a coarser mesh of k-points may change the gradient by up to a quarter, or by 0.04 × 10²¹ V/m² where it is small."]}, "run_times": {"this_property": ["r²SCAN single point with electric field gradients (10 atoms, 1,440 k-points): 3.1 min on 4 vCPUs (Intel Xeon).", "r²SCAN single point with electric field gradients on a coarser k-mesh as a check (10 atoms, 726 k-points): 45 s on 4 vCPUs (Intel Xeon).", "r²SCAN single point (10 atoms, 384 k-points): 51 s on 4 vCPUs (AMD EPYC).", "Together these used 19 vCPU-minutes."]}}